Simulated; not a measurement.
{"formula": "Ni2GaS3", "space_group": "Cc", "property": "piezoelectric response", "method": {"name": "r²SCAN+U (U = 2.4 eV on Ni), from the Berry phases and stresses of strained cells, the Born charges and the vibrations at Γ, at 0 K, with those charges from Berry phases, and with the electronic permittivity in PBEsol+U (U = 6.2 eV on Ni), in its magnetic order", "program": "dft", "known_error": "In our tests of r²SCAN on three crystals like wurtzite, d₃₃ was 2 to 20% from the measured one, and a soft crystal's coefficients, or those whose electrons' and atoms' parts largely cancel, can be much further off; none of those tests was on a magnet or was in r²SCAN+U."}, "notes": ["The coefficients are the independent ones of one domain, in Voigt's notation, with x along a and y in the plane of a and b. e is for a held strain, and d for a free crystal. Both change sign in the inverted crystal.", "HSE06, or a U, can also open a gap in a crystal that is really a metal, and an insulator's response then doesn't apply to it.", "The remaining notes are on the crystal's structure and ground state.", "r²SCAN can give a metal moments that are too large, or that the real one lacks, and can choose the wrong order."], "caution": "Some of these results are doubtful; see the notes after them.", "values": {"largest_longitudinal_e_C_per_m2": 0.45, "largest_longitudinal_d_pC_per_N": 8.2, "largest_shear_d_pC_per_N": 13.4, "size_of_hydrostatic_d_pC_per_N": 2.1, "largest_longitudinal_g_mV_m_per_N": 64.4, "largest_thickness_coupling_k2_percent": 1.4, "largest_shear_thickness_coupling_k2_percent": 4.0, "largest_clamped_film_e31f_C_per_m2": 0.6, "largest_harvesting_figure_GPa": 3.0, "e_C_per_m2": {"e11": -0.44, "e12": 0.13, "e13": 0.4, "e15": 0.06, "e24": -0.09, "e26": 0.32, "e31": 0.12, "e32": 0.06, "e33": 0.23, "e35": -0.01}, "d_pC_per_N": {"d11": -7.1, "d12": 2.8, "d13": 5.2, "d15": 7.9, "d24": 0.3, "d26": 11.3, "d31": 0.6, "d32": -0.5, "d33": 1.8, "d35": -0.4}, "elastic_constants_GPa": {"C11": 131, "C12": 54.7, "C13": 44.8, "C22": 127, "C23": 48.4, "C33": 123, "C44": 25.5, "C55": 28.8, "C66": 28.2, "C15": 13.0, "C25": -12.7, "C35": -7.8, "C46": -8.3}}, "structure": {"cell": {"a": 6.444, "b": 11.017, "c": 6.396, "beta": 110.64}, "sites": [["Ni", "4a", 0.0186, 0.0814, 0.035], ["Ni", "4a", 0, 0.2407, 0.5], ["Ga", "4a", 0.024, 0.4131, 0.0195], ["S", "4a", 0.3941, 0.0878, 0.1319], ["S", "4a", 0.374, 0.2519, 0.6261], ["S", "4a", 0.4006, 0.4166, 0.1614]], "relaxed_in": "r²SCAN", "starting_structure": "a calculated one from the Open Quantum Materials Database"}, "ground_state": {"method": "r²SCAN", "program": "dft", "energy_above_hull_meV_per_atom": 48, "magnetic_order": "antiferromagnetic"}, "notes_on_the_results": {"notes": ["In r²SCAN the gap is under 0.3 eV, so the crystal was relaxed again in r²SCAN+U, with a U of 2.4 eV on Ni. These results are for that crystal, and the structure that is given is the one from which it began. The new cell is 4.1% larger, and its gap on the k-mesh is 0.76 eV.", "Perturbation theory here doesn't take r²SCAN with spin, so the electronic permittivity, on which k² and g rest in part, is PBEsol+U's. HSE06 gave no electronic permittivity. The response to a field didn't converge with the k-points of our usual mesh, and no finer one was run. So PBEsol stood in for HSE06, with a U of 6.2 eV on Ni. In our tests PBEsol+U's value was 8 to 34% above HSE06's in seven magnets, and 81% in one with a narrow gap, so it doesn't compare well with another crystal's in HSE06.", "The longitudinal e is largest in size along (x, y, z) = (−0.99, 0.00, 0.12), at +0.45 C/m². Of that, +0.54 comes from the electrons with the atoms held, and −0.09 from the atoms' shifts, to which the vibration at 375 cm⁻¹ (77% S and 22% Ga, by kinetic energy) gives −0.16.", "A plate's most nearly longitudinal thickness vibration has a coupling k² of up to 1.4%, with the plate's normal along (x, y, z) = (−0.97, 0.00, 0.24). Along it, the static permittivity with the cell held is 13.7, and the stiffness against stretching is 117 GPa. A shear thickness vibration's k² is up to 4.0%, with the normal along (x, y, z) = (0.85, 0.00, 0.52). Its motion is along (x, y, z) = (−0.42, 0.00, 0.91), with an e of 0.35 C/m² in size and a stiffness at zero field of 28.7 GPa. The static permittivity along that normal is 11.8.", "In a film that its substrate holds in the plane, the transverse coefficient e₃₁,f, which is the charge on its faces for a stretch in the plane, is up to 0.60 C/m² in size, with the film's normal along a. With that normal, e₃₁,f is +0.60 C/m² for a stretch along (x, y, z) = (0.00, 0.00, 1.00), against +0.38 for one across that. Of the +0.60, +0.22 comes from the electrons with the atoms held, and +0.38 from the atoms' shifts. The harvesting figure e₃₁,f²/ε is up to 3.0 GPa, with the normal along (x, y, z) = (1.00, 0.00, 0.02), where the film's relative permittivity is 13.6.", "In size, the largest longitudinal d is 8.2 pC/N, along (x, y, z) = (−0.97, 0.00, 0.25). The largest voltage coefficient g of a plate with electrodes on its faces, which is d over the free crystal's permittivity, both along its normal, is 64.4 mV m/N, along (x, y, z) = (−0.97, 0.00, 0.24). The largest shear coefficient of any cut is 13.4 pC/N in size, with the field along (x, y, z) = (0.91, 0.00, 0.41), and the shear in a plane that contains the field. The hydrostatic coefficient, which is the polarisation that an equal pressure on all sides gives, is 2.1 pC/N in size.", "The crystal has no gap in r²SCAN, and a separate run found one of 1.33 eV in HSE06.", "For comparison, the crystal was relaxed again and calculated wholly in PBEsol, with a U of 6.2 eV on Ni. Against the new cell's, its volume there is 0.2% smaller. Its gap on the k-mesh is then 0.76 eV. That gives a largest longitudinal e of 0.46 C/m² and d of 8.6 pC/N. That relaxation, and any run in PBEsol with phonons or Berry phases, count in this record's times, but not in its values.", "The remaining notes are on the crystal's structure and ground state.", "The ground state's bands, in r²SCAN, touch or overlap only slightly, and that functional can close a real gap."]}, "run_times": {"this_property": ["r²SCAN+U single point, 4 runs (12 atoms, spin-polarised): from 13 s (3×3×3 k-mesh, light settings) to 41 s (40 k-points) on 4 vCPUs (AMD EPYC), summing to 96 s.", "r²SCAN+U single point, 2 runs (12 atoms, 192 k-points, spin-polarised): 30 to 44 s each on 16 vCPUs (AMD EPYC).", "r²SCAN+U search for the lowest filling of the orbitals, 2 runs (12 atoms, 18 k-points, spin-polarised, light settings): 36 to 91 s each on 4 vCPUs (AMD EPYC).", "r²SCAN+U relaxation (12 atoms, 100 k-points, spin-polarised, 7 steps): 64 s on 16 vCPUs (AMD EPYC).", "r²SCAN+U single point with band energies, 2 runs (12 atoms, 192 k-points, spin-polarised): 41 s (bands at 86 k-points) and 73 s (bands at 323 k-points) on 16 vCPUs (AMD EPYC).", "r²SCAN+U finite-difference Γ-point phonons with their ground state (12 atoms, 192 k-points, spin-polarised): 42 min on 16 vCPUs (AMD EPYC).", "r²SCAN+U single point with Berry-phase polarisation, 46 runs (12 atoms, spin-polarised): from 42 s (6×6×6 k-mesh) to 1.9 min (7×7×7 k-mesh) on 16 vCPUs (AMD EPYC), summing to 43 min.", "HSE06 single point (12 atoms, 32 k-points, spin-polarised): 9.5 min on 16 vCPUs (AMD EPYC).", "HSE06 DFPT permittivity and Born charges with their ground state (12 atoms, 32 k-points, spin-polarised): 78 min on 32 vCPUs (AMD EPYC).", "PBEsol+U single point, 6 runs (12 atoms, spin-polarised): from 12 s (3×3×3 k-mesh, light settings) to 23 s (36 k-points) on 4 vCPUs (AMD EPYC), summing to 93 s.", "PBEsol+U single point, 3 runs (12 atoms, 192 k-points, spin-polarised): 31 to 34 s each on 16 vCPUs (AMD EPYC), summing to 97 s.", "PBEsol+U search for the lowest filling of the orbitals, 3 runs (12 atoms, 18 k-points, spin-polarised, light settings): 19 to 57 s each on 4 vCPUs (AMD EPYC), summing to 1.7 min.", "PBEsol+U single point with band energies, 6 runs (12 atoms, 192 k-points, spin-polarised): from 26 s (bands at 45 k-points) to 69 s (bands at 319 k-points) on 16 vCPUs (AMD EPYC), summing to 4.3 min.", "PBEsol+U DFPT permittivity and Born charges with their ground state (12 atoms, 96 k-points, 768-point k-mesh for the field's response in a reduced basis, spin-polarised): 16 min on 32 vCPUs (AMD EPYC).", "PBEsol+U relaxation (12 atoms, 84 k-points, spin-polarised, 5 steps): 33 s on 16 vCPUs (AMD EPYC).", "PBEsol+U DFPT Γ-point phonons, permittivity and Born charges with their ground state (12 atoms, 96 k-points, 768-point k-mesh for the field's response in a reduced basis, spin-polarised): 29 min on 32 vCPUs (AMD EPYC).", "PBEsol+U single point with Berry-phase polarisation, 9 runs (12 atoms, 5×5×5 k-mesh, spin-polarised): 17 to 29 s each on 16 vCPUs (AMD EPYC), summing to 3.8 min.", "Together these used 95 vCPU-hours."]}}